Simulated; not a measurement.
{"what": "the Si 2p and N 1s XPS lines at a defect", "defect": "a vacancy of N", "place": "5.5 Å into the amorphous Si₃N₄ from interface 1, the Ga face, (0001), of GaN under Si₃N₄", "stack": "Si₃N₄ on the polar faces of GaN", "series": ["XPS lines: the N vacancy in a stack of Si₃N₄ on the polar faces of GaN, by its depth at interface 1, the Ga face, (0001), of GaN under Si₃N₄"], "model": "The clean cell has 292 atoms and is 11.5 × 11.5 Å in the plane. It repeats 12 Å of GaN and 11 Å of amorphous Si₃N₄, with no vacuum. In the plane the GaN has r²SCAN's lattice constant (a = 3.184 Å). The film is one small network of about 3.0 g/cm³, which stands in for the glass. 10% of its atoms are H, which its band edges and permittivity leave out. Interface 1 has 13 Ga–N bonds to the film. Interface 2 has seven N–Si bonds to the film, with three threefold N atoms left unbonded to it. Both faces' bonding was chosen by counting electrons, to fill every bond and to offset the crystal's polarisation. In r²SCAN the highest filled level, which lies mostly on N in the film, is 0.4 eV over the channel's valence edge. The cell has one twofold N atom, five fourfold N atoms and one fivefold Si atom. The cell is one of 48 networks that were annealed by switching bonds under a model of springs, with 21 H atoms on chosen sorts of site. The learned potential PET-MAD relaxed the lowest, and r²SCAN chose among eight for a low energy, a clean gap, a small field in the channel and a usual density. The cell was aged until 47 anneals and pushes with PET-MAD proposed nothing that r²SCAN put 0.01 eV lower. r²SCAN then relaxed its atoms and its period. A real interface has many local structures, and this is only one.", "method": "XPS binding energies by ΔSCF in VASP 6.6.1, with plane waves to 420 eV and PAW potentials, in the screened hybrid HSE06, the meta-GGA r²SCAN and the GGA PBEsol, each self-consistent. A binding energy is the total energy with one core electron taken from one atom, less the ground state's, with the atoms held. The valence electrons relax about the hole. The hole is spherical and has no spin, and the other core electrons are frozen, so there are no multiplets, spin–orbit splittings, satellites or widths. The structures were relaxed beforehand in our DFT code's HSE06. The runs have the one k-point (¼, ¼, ¼). The electron leaves the cell, and the hole's periodic images are removed by this study's own solution of Komsa and Pasquarello's model, with the layers' calculated optical permittivities. That leaves a lone hole at its nearest interface, with the thick layer on each side going on for ever, and with any layer of under 8.5 Å between them as it is. No layer has free carriers. The defect has the lowest form that a search found near its site, from starts that were built by rule or proposed by learned potentials. It's named as it was built, and its bonds show what it became. Only a few of the added and near atoms have a hole. Most near ones were picked for a bond to an added atom or for the largest change of their potential in our DFT code, so they aren't typical. Each charge has the spin that a search for lower electronic states found in our DFT code, and keeps it with the hole. Of the charges that stayed at the defect, those given are up to three that HSE06 has lowest as the Fermi level crosses the gap of GaN, with the one at its top, and the neutral one of a bare O vacancy. None under −4 was tried, and those over +4 only for some impurities and added protons. The defect's own images are removed by that model too, with static permittivities, and its cell is lined up with the clean stack at the far atoms. The PAW files are Ga_d, H, N and Si_GW. VASP's warning from BRMIX comes once, as a charged cell's run starts from neutral atoms' densities, and is harmless there. Where mixing didn't settle, a run went on by direct minimisation, and any error from FEXCP is that first try's.", "known_errors": "Against measurements, this study's HSE06 values (r²SCAN's at metals) were off on average by 0.32 eV (28.4%) in 55 shifts of atoms at interfaces or defects (with the right sign in 50 of the 51 of 0.3 eV or more), 0.33 eV (12.1%) in 16 shifts between layers (with the right sign in 16 of the 16 of 0.3 eV or more) and 0.42 eV (42% of a typical shift of 1 eV) in 38 lines counted from another element's or from a metal's Fermi level. Our marks are 25% with nine right signs in ten for each of the first two groups, and 0.5 eV for the third. By those, the first misses. Without GeO₂'s values, whose miss led us to change Ge's PAW file, the first group was 0.29 eV (26.6%) off, and the first misses. 49 more measured values have no calculated one. A measured peak's assignment to a bonding is itself often inferred, and some were measured on another shell, as Ga's and Ge's 3d. Of the shifts in the first two groups, Si's 36 were 0.20 eV (10.8%) off. As a test of the frozen core, HSE06's shifts between gas molecules were set against all-electron ΔSCF in PySCF: Si 2p was, on average over 5 shifts, 0.26 eV (12%) too large; N 1s was, on average over 5 shifts, 0.07 eV (2%) off. In r²SCAN, a cell of twice the area moved six shifts in three clean stacks by up to 0.04 eV (4% of a shift of 1 eV), and a 4 × 4 mesh of k-points by up to 0.01. A shift between two layers includes this model's interface dipole. Its error can only be judged from the band offsets, which have the functional's own error too. In our DFT code's HSE06 its barrier for holes from amorphous Si₃N₄ into GaN, at its (0001) face, is 0.10 eV (23%) over the median of 4 laboratories' measurements, which span 1.6 eV. In our DFT code's HSE06 its barrier for holes from GaN into amorphous Si₃N₄, at its (000-1) face, is 0.51 eV (11% of the latter layer's calculated gap) under the median of 2 laboratories' measurements. Over this study's defects the size checks average 0.02, 0.03 and 0.07 eV at charges 0, ±1 and ±2 (about 9, 3 and 6% of the initial-state changes), though far-reaching forms have none. At ±3 and ±4, where few have one, the correction for the defect's images averages 0.4 eV (25%). No higher charge has one, so those are the least sure. ", "notes": ["With the defect in charge −1, Si207 lies 2.7 Å from its own site in the clean stack; the stack's own bond N155–H156 has broken; 5 bonds beyond the defect's own atoms have formed or broken, so the changes include a rearrangement of the stack."], "conventions": "A shift is positive where the binding energy is higher, and counts from a layer's mean line in the clean stack: Si 2p from that of the amorphous Si₃N₄ and N 1s from that of the GaN. A mean line is that of the layer's regular inner atoms, with their mean initial state and the mean screening of up to three of them. A shift's initial-state part is that of the core's Kohn–Sham level in the ground state, and its final-state part is the rest, which comes from how the hole is screened. Each binding energy is calculated as a difference from the same line in a gas, and put on an absolute scale by the measured Si 2p at 107.3 eV in SiH₄ (as given in Ozaki, arXiv:1607.05544, 2016) and N 1s at 405.56 eV in NH₃ (as given in Huang, J. Chem. Theory Comput., 20, 7990, 2024). A shift uses no measured value. The valence edge of GaN is its bulk's, at the layer's middle in the clean stack, in each functional's own bands, and a crystal's includes spin–orbit coupling. Its distance from this cell's last filled level is our DFT code's, with r²SCAN's for PBEsol. A measurement from the Fermi level is higher by that level's height over the edge. An IAO charge is an atom's charge in our DFT code's intrinsic atomic orbitals, in HSE06, without the hole. Atoms keep their numbers in the clean stack. A depth counts from the plane that divides two layers, which an interface's own atoms can lie on either side of. Interface 1 is the Ga face, (0001), of GaN under Si₃N₄. Interface 2 is the N face, (000-1), of GaN under Si₃N₄. Added atoms follow the last. A change is an atom's binding energy with the defect, less its own in the clean stack. Places in Å count from the defect's centre, with z across the layers. A size check is what a cell of twice the area, relaxed again, would add to a line's initial-state part, going by the potential at that atom in our DFT code's HSE06. The values don't include it.", "mean_lines_of_the_clean_stack": [{"line": "N 1s", "layer": "GaN", "inner_atoms": 45, "of_which_a_hole_counts_in_the_mean": 1, "shift_eV": "the zero", "N 1s binding energy from the valence edge of GaN, eV": {"HSE06": 395.25, "r²SCAN": 395.7, "PBEsol": 396.15}, "standard_deviation_of_their_initial_state_shifts_in_PBEsol_eV": 0.08, "slope_of_the_layer's_initial_state_shifts_along_z_in_PBEsol_eV_per_nm": -0.04, "part of the line that is screening by the other layers, in the continuum model, eV": 0.02}, {"line": "Si 2p", "layer": "amorphous Si₃N₄", "inner_atoms": 28, "of_which_a_hole_counts_in_the_mean": 3, "shift_eV": "the zero", "Si 2p binding energy from the valence edge of GaN, eV": {"HSE06": 100.07, "r²SCAN": 100.55, "PBEsol": 100.65}, "standard_deviation_of_their_initial_state_shifts_in_PBEsol_eV": 0.45, "slope_of_the_layer's_initial_state_shifts_along_z_in_PBEsol_eV_per_nm": 0.22, "part of the line that is screening by the other layers, in the continuum model, eV": -0.03}, {"line": "N 1s", "layer": "amorphous Si₃N₄", "inner_atoms": 38, "of_which_a_hole_counts_in_the_mean": 3, "shift_eV": {"HSE06": 0.13, "r²SCAN": 0.16, "PBEsol": 0.1}, "N 1s binding energy from the valence edge of GaN, eV": {"HSE06": 395.39, "r²SCAN": 395.87, "PBEsol": 396.26}, "standard_deviation_of_their_initial_state_shifts_in_PBEsol_eV": 0.32, "slope_of_the_layer's_initial_state_shifts_along_z_in_PBEsol_eV_per_nm": 0.22, "part of the line that is screening by the other layers, in the continuum model, eV": -0.03}], "the_same_atoms_in_the_clean_stack": [{"atom": "Si207", "place": "4.3 Å into the amorphous Si₃N₄ from interface 2", "bonds_angstrom": {"N260": 1.682, "N171": 1.749, "N255": 1.753, "N282": 1.786}, "iao_charge": 1.48, "Si 2p shift, eV": {"HSE06": 0.23, "r²SCAN": 0.21, "PBEsol": 0.22}, "parts_of_PBEsol's_shift_eV": {"initial_state": 0.19, "final_state": 0.03}}, {"atom": "N173", "place": "1.6 Å into the amorphous Si₃N₄ from interface 2", "bonds_angstrom": {"Si230": 1.686, "Si204": 1.693}, "bond_angles_degrees": [133], "iao_charge": -1.19, "N 1s shift, eV": {"HSE06": -1.15, "r²SCAN": -1.09, "PBEsol": -1.08}, "parts_of_PBEsol's_shift_eV": {"initial_state": -1.55, "final_state": 0.47}}, {"atom": "N285", "place": "4.4 Å into the amorphous Si₃N₄ from interface 1", "bonds_angstrom": {"Si205": 1.653, "Si197": 1.708, "Si229": 1.779}, "bond_angles_degrees": [88, 132, 136], "iao_charge": -1.15, "N 1s shift, eV": {"HSE06": 0.01, "r²SCAN": 0.06, "PBEsol": 0.0}, "parts_of_PBEsol's_shift_eV": {"initial_state": -0.87, "final_state": 0.87}}], "with_the_defect": [{"charge": "+1", "net_spin_moment_mu_B": 0, "Fermi levels at which our DFT code's HSE06 has it lowest of the charges that stayed at the defect, in eV over the valence edge of GaN where that layer comes nearest, in a gap of 3.21 eV": [0.0, 2.39], "place": "5.5 Å into the amorphous Si₃N₄ from interface 1", "new_bonds_angstrom": {"N173–Si207": 1.81, "Si197–Si225": 2.48}, "atoms_with_a_hole": [{"atom": "Si207", "which": "2.9 Å from the defect's centre", "place": "3.2 Å into the amorphous Si₃N₄ from interface 2", "bonds_angstrom": {"N260": 1.691, "N171": 1.764, "N282": 1.795, "N173": 1.806}, "iao_charge": 1.45, "Si 2p shift, eV": {"HSE06": 0.92, "r²SCAN": 0.88, "PBEsol": 0.84}, "parts_of_PBEsol's_shift_eV": {"initial_state": 0.88, "final_state": -0.04}, "change_eV": {"HSE06": 0.7, "r²SCAN": 0.67, "PBEsol": 0.63}, "parts_of_PBEsol's_change_eV": {"initial_state": 0.7, "final_state": -0.07}, "size_check_eV": -0.01}, {"atom": "N173", "which": "4.4 Å from the defect's centre", "place": "2.0 Å into the amorphous Si₃N₄ from interface 2", "bonds_angstrom": {"Si207": 1.806, "Si204": 1.812, "Si230": 1.829}, "bond_angles_degrees": [86, 107, 134], "iao_charge": -1.1, "N 1s shift, eV": {"HSE06": 1.06, "r²SCAN": 1.05, "PBEsol": 0.94}, "parts_of_PBEsol's_shift_eV": {"initial_state": 0.41, "final_state": 0.53}, "change_eV": {"HSE06": 2.21, "r²SCAN": 2.14, "PBEsol": 2.02}, "parts_of_PBEsol's_change_eV": {"initial_state": 1.97, "final_state": 0.05}, "size_check_eV": 0.03}, {"atom": "N285", "which": "2.6 Å from the defect's centre", "place": "4.5 Å into the amorphous Si₃N₄ from interface 1", "bonds_angstrom": {"Si205": 1.657, "Si197": 1.74, "Si229": 1.779}, "bond_angles_degrees": [91, 132, 137], "iao_charge": -1.12, "N 1s shift, eV": {"HSE06": 0.05, "r²SCAN": 0.09, "PBEsol": 0.02}, "parts_of_PBEsol's_shift_eV": {"initial_state": -0.7, "final_state": 0.72}, "change_eV": {"HSE06": 0.04, "r²SCAN": 0.03, "PBEsol": 0.02}, "parts_of_PBEsol's_change_eV": {"initial_state": 0.17, "final_state": -0.15}, "size_check_eV": 0.01}], "near_atoms_angstrom": {"Si197": [0.52, 0.97, -0.66], "Si225": [-0.48, -1.24, -1.15], "N287": [-0.87, -2.29, 0.16], "N260": [-0.25, -1.0, 2.35], "N285": [2.23, 0.89, -1.0], "Si233": [0.35, -2.25, 1.38], "N277": [0.42, 2.63, 0.08], "N245": [1.84, -2.04, 0.57], "N282": [-1.32, 1.77, 1.74], "N242": [0.24, 1.65, -2.28], "Si207": [-0.44, 0.62, 2.8], "N275": [0.77, -2.13, -1.96], "N262": [-1.89, -1.08, -2.11], "N247": [-3.2, -0.13, 0.21], "Si228": [-2.9, 1.45, 0.95], "N265": [3.18, 0.01, 1.52], "Si226": [-0.37, 3.23, 1.51], "N173": [-1.69, 0.17, 4.03]}, "PBEsol's initial-state changes of the near atoms' lines, with no hole, eV": {"Si197 2p": 0.56, "Si225 2p": 0.22, "N287 1s": 0.54, "N260 1s": 0.64, "N285 1s": 0.17, "Si233 2p": 0.31, "N277 1s": 0.32, "N245 1s": 0.49, "N282 1s": 0.53, "N242 1s": 0.15, "Si207 2p": 0.7, "N275 1s": 0.26, "N262 1s": 0.22, "N247 1s": 0.42, "Si228 2p": 0.51, "N265 1s": 0.43, "Si226 2p": 0.18}}, {"charge": "−1", "net_spin_moment_mu_B": 0, "Fermi levels at which our DFT code's HSE06 has it lowest of the charges that stayed at the defect, in eV over the valence edge of GaN where that layer comes nearest, in a gap of 3.21 eV": [2.4, 3.21], "place": "5.5 Å into the amorphous Si₃N₄ from interface 1", "new_bonds_angstrom": {"H156–N242": 1.01, "N169–Si225": 1.94, "N175–Si207": 1.72, "N175–Si216": 2.11, "Si197–N282": 1.89, "Si203–N285": 1.8, "Si207–Si209": 2.33}, "broken_bonds_angstrom": {"N155–H156": 2.42, "N175–Si209": 3.11, "Si197–N285": 3.29, "Si207–N282": 4.52}, "atoms_with_a_hole": [{"atom": "Si207", "which": "4.0 Å from the defect's centre", "place": "2.3 Å into the amorphous Si₃N₄ from interface 2", "bonds_angstrom": {"N171": 1.676, "N260": 1.71, "N175": 1.718, "Si209": 2.327}, "iao_charge": 1.1, "Si 2p shift, eV": {"HSE06": -1.3, "r²SCAN": -1.33, "PBEsol": -1.21}, "parts_of_PBEsol's_shift_eV": {"initial_state": -1.08, "final_state": -0.13}, "change_eV": {"HSE06": -1.52, "r²SCAN": -1.54, "PBEsol": -1.43}, "parts_of_PBEsol's_change_eV": {"initial_state": -1.27, "final_state": -0.16}, "size_check_eV": 0.04}, {"atom": "N173", "which": "4.8 Å from the defect's centre", "place": "1.6 Å into the amorphous Si₃N₄ from interface 2", "bonds_angstrom": {"Si230": 1.687, "Si204": 1.694}, "bond_angles_degrees": [131], "iao_charge": -1.19, "N 1s shift, eV": {"HSE06": -1.3, "r²SCAN": -1.23, "PBEsol": -1.21}, "parts_of_PBEsol's_shift_eV": {"initial_state": -1.68, "final_state": 0.47}, "change_eV": {"HSE06": -0.15, "r²SCAN": -0.15, "PBEsol": -0.13}, "parts_of_PBEsol's_change_eV": {"initial_state": -0.13, "final_state": 0.0}, "size_check_eV": 0.02}, {"atom": "N285", "which": "3.8 Å from the defect's centre", "place": "4.1 Å into the amorphous Si₃N₄ from interface 1", "bonds_angstrom": {"Si205": 1.629, "Si229": 1.7, "Si203": 1.801}, "bond_angles_degrees": [94, 131, 133], "iao_charge": -1.14, "N 1s shift, eV": {"HSE06": -1.18, "r²SCAN": -1.12, "PBEsol": -1.09}, "parts_of_PBEsol's_shift_eV": {"initial_state": -2.01, "final_state": 0.92}, "change_eV": {"HSE06": -1.19, "r²SCAN": -1.18, "PBEsol": -1.09}, "parts_of_PBEsol's_change_eV": {"initial_state": -1.14, "final_state": 0.05}, "size_check_eV": -0.05}], "near_atoms_angstrom": {"Si197": [0.23, 1.23, 0.15], "N287": [-0.81, -2.31, 0.19], "N242": [0.29, 1.65, -1.87], "N282": [-1.27, 1.97, 1.05], "Si233": [0.48, -2.17, 1.34], "N260": [0.01, -1.12, 2.58], "N245": [1.94, -2.02, 0.44], "H156": [-0.44, 1.32, -2.49], "Si225": [-0.8, -2.41, -1.49], "N277": [0.76, 3.02, 0.25], "N247": [-3.14, -0.14, 0.14], "N275": [0.79, -2.31, -2.06], "N262": [-1.99, -1.42, -2.17], "Si228": [-2.86, 1.49, 0.79], "N265": [3.39, 0.22, 1.18], "Si202": [-3.27, -0.41, -1.56], "Si194": [0.53, 3.36, -1.42], "N285": [3.11, 1.82, -1.32], "Si207": [1.2, -0.7, 3.73], "N173": [-1.89, -0.07, 4.37]}, "PBEsol's initial-state changes of the near atoms' lines, with no hole, eV": {"Si197 2p": -0.87, "N287 1s": 0.32, "N242 1s": 0.68, "N282 1s": -1.05, "Si233 2p": -0.08, "N260 1s": 0.07, "N245 1s": -0.09, "Si225 2p": 0.2, "N277 1s": -1.03, "N247 1s": -0.36, "N275 1s": -0.24, "N262 1s": -0.03, "Si228 2p": -0.68, "N265 1s": -0.68, "Si202 2p": 0.06, "Si194 2p": -0.64, "Si207 2p": -1.27}}], "agreement_of_the_functionals_on_the_changes": {"margin": 0.1, "all methods": {"on_each_atom's_sign": {"agree": 5, "disagree": 0, "too_close_to_tell": 1}, "on_each_pair's_order": {"agree": 15, "disagree": 0}}, "r²SCAN against HSE06": {"on_each_atom's_sign": {"agree": 5, "disagree": 0, "too_close_to_tell": 1}, "on_each_pair's_order": {"agree": 15, "disagree": 0}, "mean_difference": -0.02, "mean_absolute_difference_as_percent_of_the_mean_size": 2.4, "mean_absolute_difference_in_changes_between_atoms_as_percent_of_their_mean_size": 2.0}, "PBEsol against HSE06": {"on_each_atom's_sign": {"agree": 5, "disagree": 0, "too_close_to_tell": 1}, "on_each_pair's_order": {"agree": 15, "disagree": 0}, "mean_difference": -0.0117, "mean_absolute_difference_as_percent_of_the_mean_size": 8.4, "mean_absolute_difference_in_changes_between_atoms_as_percent_of_their_mean_size": 8.0}}, "median minutes for one hole on 32 CPUs, with each functional starting from the last one's orbitals": {"PBEsol": 5.0, "r²SCAN": 5.3, "HSE06": 46.5}, "run_times": ["single points of the ground state in VASP, in PBEsol, then r²SCAN, then HSE06, 3 runs (291 to 292 atoms): 5,663 to 8,676 s each on 32 vCPUs (AMD EPYC, Intel Xeon).", "single points with a core hole in VASP, in PBEsol, then r²SCAN, then HSE06, 16 runs (291 to 292 atoms): 1,924 to 5,832 s each on 32 vCPUs (AMD EPYC, Intel Xeon)."]}